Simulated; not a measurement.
{"series": "Core levels after adsorption of HfI4 on the bare (100) faces of cubic nitrides and carbides", "what_changes": "the compound", "about": "These values are gathered from the members' own records, and the series may have further members that aren't given here. A pair of members is compared in the methods that have both. The methods disagree on it if two put it in opposite orders, each by more than any stated margin, and it's otherwise too close to tell if one is within that margin. Signs are counted likewise. A percentage is null where the mean size is within the margin. Agreement between methods doesn't show that they're right.", "quantities": [{"quantity": "Hf 4f7/2 binding energy from the Fermi level, in eV", "methods_and_checks": ["Plane-wave PAW DFT in VASP 6.6.1, as the difference of total energies with and without a core hole, corrected on a surface for the hole's periodic images. Each functional takes the same structure, which r²SCAN+rVV10 in our DFT code relaxed, mostly from a learned potential's proposal. Each element's binding energies are tied to one measured line, so the functionals' agreement on their size shows little, and it's their changes between members that test them. The runs have a frozen core, and on our test molecules r²SCAN's 2p shifts of Al, Si, P and S were on average 6 to 7% larger than all-electron PySCF's, by up to 0.6 eV, and some metals' were off by as large a share or more. A small shift whose initial- and final-state parts nearly cancel can be off by a larger one. A member with unlike atoms of an element gives the sort that its note names. Unless the quantity names an element, that atom can be of another element from one member to the next, as the one that binds comes first. Outside metals each face has its own zero, its vacuum level, so a change of binding energy between faces includes that of their potentials, and spectra wouldn't show it as it stands. Members can differ in their site and coverage, and their own records have the known errors."], "members": [{"member": "bare TiN(100)", "note": "4f7/2 of Hf in HfI4, bonded to 4 I, and to N of the surface; its sort is unchecked against measurements", "r²SCAN": 15.72, "RPBE": 15.56, "PBEsol": 15.5}, {"member": "bare cubic TaN(100), distorted", "note": "4f7/2 of Hf in HfI4, bonded to 4 I, and to N of the surface; its own record has a doubt; its sort is unchecked against measurements. Here the slab is probably too thin or too distorted, so Ta's lines may be off by 0.8 eV, which can be most of a shift, and others are less sure.", "r²SCAN": 15.43, "RPBE": 15.3, "PBEsol": 15.26}], "agreement": {"margin": 0.1, "all methods": {"on_each_member's_sign": {"agree": 2, "disagree": 0}, "on_each_pair's_order": {"agree": 1, "disagree": 0}}, "RPBE against r²SCAN": {"on_each_member's_sign": {"agree": 2, "disagree": 0}, "on_each_pair's_order": {"agree": 1, "disagree": 0}, "mean_difference": -0.145, "mean_absolute_difference_as_percent_of_the_mean_size": 0.9, "mean_absolute_difference_in_changes_between_members_as_percent_of_their_mean_size": 10.3}, "PBEsol against r²SCAN": {"on_each_member's_sign": {"agree": 2, "disagree": 0}, "on_each_pair's_order": {"agree": 1, "disagree": 0}, "mean_difference": -0.195, "mean_absolute_difference_as_percent_of_the_mean_size": 1.3, "mean_absolute_difference_in_changes_between_members_as_percent_of_their_mean_size": 17.2}}}, {"quantity": "shift from free HfI4's Hf bonded to 4 I, in eV", "methods_and_checks": ["Plane-wave PAW DFT in VASP 6.6.1, as the difference of total energies with and without a core hole, corrected on a surface for the hole's periodic images. Each functional takes the same structure, which r²SCAN+rVV10 in our DFT code relaxed, mostly from a learned potential's proposal. Each element's binding energies are tied to one measured line, so the functionals' agreement on their size shows little, and it's their changes between members that test them. The runs have a frozen core, and on our test molecules r²SCAN's 2p shifts of Al, Si, P and S were on average 6 to 7% larger than all-electron PySCF's, by up to 0.6 eV, and some metals' were off by as large a share or more. A small shift whose initial- and final-state parts nearly cancel can be off by a larger one. A member with unlike atoms of an element gives the sort that its note names. Unless the quantity names an element, that atom can be of another element from one member to the next, as the one that binds comes first. Outside metals each face has its own zero, its vacuum level, so a change of binding energy between faces includes that of their potentials, and spectra wouldn't show it as it stands. Members can differ in their site and coverage, and their own records have the known errors."], "members": [{"member": "bare TiN(100)", "note": "4f7/2 of Hf in HfI4, bonded to 4 I, and to N of the surface; counted from free HfI4's Hf bonded to 4 I; its sort is unchecked against measurements", "r²SCAN": -4.86, "RPBE": -4.73, "PBEsol": -4.55}, {"member": "bare cubic TaN(100), distorted", "note": "4f7/2 of Hf in HfI4, bonded to 4 I, and to N of the surface; counted from free HfI4's Hf bonded to 4 I; its own record has a doubt; its sort is unchecked against measurements. Here the slab is probably too thin or too distorted, so Ta's lines may be off by 0.8 eV, which can be most of a shift, and others are less sure.", "r²SCAN": -4.59, "RPBE": -4.44, "PBEsol": -4.21}], "agreement": {"margin": 0.1, "all methods": {"on_each_member's_sign": {"agree": 2, "disagree": 0}, "on_each_pair's_order": {"agree": 1, "disagree": 0}}, "RPBE against r²SCAN": {"on_each_member's_sign": {"agree": 2, "disagree": 0}, "on_each_pair's_order": {"agree": 1, "disagree": 0}, "mean_difference": 0.14, "mean_absolute_difference_as_percent_of_the_mean_size": 3.0, "mean_absolute_difference_in_changes_between_members_as_percent_of_their_mean_size": 7.4}, "PBEsol against r²SCAN": {"on_each_member's_sign": {"agree": 2, "disagree": 0}, "on_each_pair's_order": {"agree": 1, "disagree": 0}, "mean_difference": 0.345, "mean_absolute_difference_as_percent_of_the_mean_size": 7.3, "mean_absolute_difference_in_changes_between_members_as_percent_of_their_mean_size": 25.9}}}, {"quantity": "I 3d5/2 binding energy from the Fermi level, in eV", "methods_and_checks": ["Plane-wave PAW DFT in VASP 6.6.1, as the difference of total energies with and without a core hole, corrected on a surface for the hole's periodic images. Each functional takes the same structure, which r²SCAN+rVV10 in our DFT code relaxed, mostly from a learned potential's proposal. Each element's binding energies are tied to one measured line, so the functionals' agreement on their size shows little, and it's their changes between members that test them. The runs have a frozen core, and on our test molecules r²SCAN's 2p shifts of Al, Si, P and S were on average 6 to 7% larger than all-electron PySCF's, by up to 0.6 eV, and some metals' were off by as large a share or more. A small shift whose initial- and final-state parts nearly cancel can be off by a larger one. A member with unlike atoms of an element gives the sort that its note names. Unless the quantity names an element, that atom can be of another element from one member to the next, as the one that binds comes first. Outside metals each face has its own zero, its vacuum level, so a change of binding energy between faces includes that of their potentials, and spectra wouldn't show it as it stands. Members can differ in their site and coverage, and their own records have the known errors."], "members": [{"member": "bare TiN(100)", "note": "3d5/2 of I in HfI4, bonded to Hf, and to Ti of the surface; its sort is unchecked against measurements", "r²SCAN": 620.24, "RPBE": 620.23, "PBEsol": 620.19}, {"member": "bare cubic TaN(100), distorted", "note": "3d5/2 of I in HfI4, bonded to Hf, and to Ta of the surface; its own record has a doubt; its sort is unchecked against measurements. Here the slab is probably too thin or too distorted, so Ta's lines may be off by 0.8 eV, which can be most of a shift, and others are less sure.", "r²SCAN": 620.45, "RPBE": 620.45, "PBEsol": 620.41}], "agreement": {"margin": 0.1, "all methods": {"on_each_member's_sign": {"agree": 2, "disagree": 0}, "on_each_pair's_order": {"agree": 1, "disagree": 0}}, "RPBE against r²SCAN": {"on_each_member's_sign": {"agree": 2, "disagree": 0}, "on_each_pair's_order": {"agree": 1, "disagree": 0}, "mean_difference": -0.005, "mean_absolute_difference_as_percent_of_the_mean_size": 0.0, "mean_absolute_difference_in_changes_between_members_as_percent_of_their_mean_size": 4.8}, "PBEsol against r²SCAN": {"on_each_member's_sign": {"agree": 2, "disagree": 0}, "on_each_pair's_order": {"agree": 1, "disagree": 0}, "mean_difference": -0.045, "mean_absolute_difference_as_percent_of_the_mean_size": 0.0, "mean_absolute_difference_in_changes_between_members_as_percent_of_their_mean_size": 4.8}}}, {"quantity": "shift from free HfI4's I bonded to Hf, in eV", "methods_and_checks": ["Plane-wave PAW DFT in VASP 6.6.1, as the difference of total energies with and without a core hole, corrected on a surface for the hole's periodic images. Each functional takes the same structure, which r²SCAN+rVV10 in our DFT code relaxed, mostly from a learned potential's proposal. Each element's binding energies are tied to one measured line, so the functionals' agreement on their size shows little, and it's their changes between members that test them. The runs have a frozen core, and on our test molecules r²SCAN's 2p shifts of Al, Si, P and S were on average 6 to 7% larger than all-electron PySCF's, by up to 0.6 eV, and some metals' were off by as large a share or more. A small shift whose initial- and final-state parts nearly cancel can be off by a larger one. A member with unlike atoms of an element gives the sort that its note names. Unless the quantity names an element, that atom can be of another element from one member to the next, as the one that binds comes first. Outside metals each face has its own zero, its vacuum level, so a change of binding energy between faces includes that of their potentials, and spectra wouldn't show it as it stands. Members can differ in their site and coverage, and their own records have the known errors."], "members": [{"member": "bare TiN(100)", "note": "3d5/2 of I in HfI4, bonded to Hf, and to Ti of the surface; counted from free HfI4's I bonded to Hf; its sort is unchecked against measurements", "r²SCAN": -3.35, "RPBE": -3.37, "PBEsol": -3.22}, {"member": "bare cubic TaN(100), distorted", "note": "3d5/2 of I in HfI4, bonded to Hf, and to Ta of the surface; counted from free HfI4's I bonded to Hf; its own record has a doubt; its sort is unchecked against measurements. Here the slab is probably too thin or too distorted, so Ta's lines may be off by 0.8 eV, which can be most of a shift, and others are less sure.", "r²SCAN": -2.57, "RPBE": -2.59, "PBEsol": -2.43}], "agreement": {"margin": 0.1, "all methods": {"on_each_member's_sign": {"agree": 2, "disagree": 0}, "on_each_pair's_order": {"agree": 1, "disagree": 0}}, "RPBE against r²SCAN": {"on_each_member's_sign": {"agree": 2, "disagree": 0}, "on_each_pair's_order": {"agree": 1, "disagree": 0}, "mean_difference": -0.02, "mean_absolute_difference_as_percent_of_the_mean_size": 0.7, "mean_absolute_difference_in_changes_between_members_as_percent_of_their_mean_size": 0.0}, "PBEsol against r²SCAN": {"on_each_member's_sign": {"agree": 2, "disagree": 0}, "on_each_pair's_order": {"agree": 1, "disagree": 0}, "mean_difference": 0.135, "mean_absolute_difference_as_percent_of_the_mean_size": 4.6, "mean_absolute_difference_in_changes_between_members_as_percent_of_their_mean_size": 1.3}}}, {"quantity": "shift from the substrate's own line, of a surface atom that the species has changed, in eV", "methods_and_checks": ["Plane-wave PAW DFT in VASP 6.6.1, as the difference of total energies with and without a core hole, corrected on a surface for the hole's periodic images. Each functional takes the same structure, which r²SCAN+rVV10 in our DFT code relaxed, mostly from a learned potential's proposal. Each element's binding energies are tied to one measured line, so the functionals' agreement on their size shows little, and it's their changes between members that test them. The runs have a frozen core, and on our test molecules r²SCAN's 2p shifts of Al, Si, P and S were on average 6 to 7% larger than all-electron PySCF's, by up to 0.6 eV, and some metals' were off by as large a share or more. A small shift whose initial- and final-state parts nearly cancel can be off by a larger one. A member with unlike atoms of an element gives the sort that its note names. Unless the quantity names an element, that atom can be of another element from one member to the next, as the one that binds comes first. Outside metals each face has its own zero, its vacuum level, so a change of binding energy between faces includes that of their potentials, and spectra wouldn't show it as it stands. Members can differ in their site and coverage, and their own records have the known errors."], "members": [{"member": "bare TiN(100)", "note": "2p3/2 of surface Ti bonded to 5 N, and to I of the species; its sort is unchecked against measurements", "r²SCAN": 0.02, "RPBE": 0.0, "PBEsol": 0.01}, {"member": "bare cubic TaN(100), distorted", "note": "4f7/2 of surface Ta bonded to 5 N, and to I of the species; its own record has a doubt; its sort is unchecked against measurements. Here the slab is probably too thin or too distorted, so Ta's lines may be off by 0.8 eV, which can be most of a shift, and others are less sure.", "r²SCAN": -0.22, "RPBE": -0.22, "PBEsol": -0.21}], "agreement": {"margin": 0.1, "all methods": {"on_each_member's_sign": {"agree": 1, "disagree": 0, "too_close_to_tell": 1}, "on_each_pair's_order": {"agree": 1, "disagree": 0}}, "RPBE against r²SCAN": {"on_each_member's_sign": {"agree": 1, "disagree": 0, "too_close_to_tell": 1}, "on_each_pair's_order": {"agree": 1, "disagree": 0}, "mean_difference": -0.01, "mean_absolute_difference_as_percent_of_the_mean_size": 8.3, "mean_absolute_difference_in_changes_between_members_as_percent_of_their_mean_size": 8.3}, "PBEsol against r²SCAN": {"on_each_member's_sign": {"agree": 1, "disagree": 0, "too_close_to_tell": 1}, "on_each_pair's_order": {"agree": 1, "disagree": 0}, "mean_difference": 0.0, "mean_absolute_difference_as_percent_of_the_mean_size": 8.3, "mean_absolute_difference_in_changes_between_members_as_percent_of_their_mean_size": 8.3}}}]}